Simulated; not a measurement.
{"formula": "BiMg2HfO6", "space_group": "R3", "property": "relaxed structure and formation energy", "method": {"name": "r²SCAN", "program": "dft", "known_error": "On oxides and halides in our tests, it missed measured formation enthalpies by 0.07 eV per atom and volumes by 1% on average. Its competing phases and elements may have used any of our builds. Put on one zero, their energies agreed within 0.13 meV per atom in nine of ten, but about one magnetic run in fifty ended in another state."}, "notes": ["A learned potential took the relaxation's first steps, and DFT finished it. No distortion of lower symmetry was looked for, except any that an order of spins or orbitals brings, so the crystal may be unstable against one.", "The values with spin–orbit coupling rest on a further run, with no atom moved and the spins started along c. All the others leave it out. In our tests on four compounds of Pb, formation energies lay 0.12 eV per atom below measured enthalpies on average without the coupling, and 0.03 below with it.", "The hull is built from a list of measured and predicted phases of these elements, in the same method. Most of those were relaxed by a learned potential and then loosely by DFT, which in a few left the potential's cell as it was.", "In our tests the cohesive energies of 22 transition metals missed by 0.4 eV per atom on average, and a compound carries its elements' errors in proportion.", "Without spin–orbit coupling, which lowers free atoms of Tl, Pb, Bi and Po, the cohesive energy is too high.", "A label such as Mg1 counts that element's sites, in the structure's order.", "Our list of phases has no other structure of this formula, so none was compared.", "r²SCAN can choose the wrong magnetic order, or give one to a crystal that really has none."], "caution": "Some of these results are doubtful; see the notes after them.", "structure": {"cell": {"a": 5.375, "c": 14.338}, "sites": [["Bi", "3a", 0, 0, 0], ["Mg", "3a", 0, 0, 0.2128], ["Mg", "3a", 0, 0, 0.7166], ["Hf", "3a", 0, 0, 0.5047], ["O", "9b", -0.0009, 0.6914, 0.1132], ["O", "9b", 0.0615, 0.365, 0.2766]], "relaxed_in": "r²SCAN", "before_relaxation": {"source": "a calculated one from the Alexandria database", "space_group": "R3", "cell": {"a": 5.427, "c": 14.54}, "sites": [["Bi", "3a", 0, 0, 0], ["Mg", "3a", 0, 0, 0.2117], ["Mg", "3a", 0, 0, 0.7155], ["Hf", "3a", 0, 0, 0.5044], ["O", "9b", 0.0018, 0.6905, 0.112], ["O", "9b", 0.0615, 0.3666, 0.2743]]}}, "values": {"formation_energy_eV_per_atom": -2.584, "energy_above_hull_meV_per_atom": 77, "cohesive_energy_eV_per_atom": 5.5, "band_gap_eV": 0.22, "gap_is_direct": false, "least_direct_gap_eV": 1.66, "density_g_per_cm3": 7.39, "volume_Å3_per_atom": 11.96, "magnetic_order": "ferromagnetic", "kind_of_order_is_decided_in_this_method": false, "net_moment_μB_per_formula_unit": 1.0, "formation_energy_with_spin_orbit_eV_per_atom": -2.534, "band_gap_with_spin_orbit_eV": 0.21, "dimensions_of_bonding": 3, "is_polar": true, "nearest_neighbours_Å": {"Hf–O": 2.04, "Mg–O": 2.04, "Bi–O": 2.2}, "neighbours": {"Bi": "6 O (3 at 2.20 and 3 at 2.32 Å) [BiO₆ octahedron, angles 76 to 107°]", "Mg1": "6 O (3 at 2.04 and 3 at 2.19 Å) [MgO₆ octahedron, angles 82 to 101°]", "Mg2": "6 O (3 at 2.07 and 3 at 2.18 Å) [MgO₆ octahedron, angles 76 to 102°]", "Hf": "6 O (3 at 2.04 and 3 at 2.16 Å) [HfO₆ octahedron, angles 77 to 104°]", "O1": "1 Hf at 2.04 Å, 2 Mg at 2.07 and 2.19 Å and 1 Bi at 2.32 Å", "O2": "2 Mg at 2.04 and 2.18 Å, 1 Hf at 2.16 Å and 1 Bi at 2.20 Å"}, "shortest_distances_of_other_pairs_Å": {"Mg–Hf": 3.04, "Bi–Mg": 3.05, "Bi–Hf": 3.88, "Mg–Mg": 3.88}, "lowest_mixture_of_other_formulas": [{"formula": "HfO2", "space_group": "P2_1/c", "share_of_atoms": 0.3, "formation_energy_eV_per_atom": -3.802, "structure_is_from": "the Materials Project"}, {"formula": "MgO", "space_group": "Fm-3m", "share_of_atoms": 0.267, "formation_energy_eV_per_atom": -2.973, "structure_is_from": "the Materials Project"}, {"formula": "Bi2Mg4O9", "space_group": "P-3c1", "share_of_atoms": 0.25, "formation_energy_eV_per_atom": -2.036, "structure_is_from": "Alexandria"}, {"formula": "Bi4O7", "space_group": "P-1", "share_of_atoms": 0.183, "formation_energy_eV_per_atom": -1.197, "structure_is_from": "the Materials Project"}], "energy_above_that_mixture_meV_per_atom": 77}, "notes_on_the_results": {"notes": ["Through its 6 O, Bi shares a face with 1 Mg, edges with 3 Mg, and corners with 3 Mg and 6 Hf. Through its 6 O, Mg1 shares a face with 1 Bi, edges with 3 Hf, and corners with 3 Bi and 6 Mg (Mg–O–Mg 132 to 139°). Through its 6 O, Mg2 shares a face with 1 Hf, edges with 3 Bi, and corners with 6 Mg (Mg–O–Mg 132 to 139°) and 3 Hf. Through its 6 O, Hf shares a face with 1 Mg, edges with 3 Mg, and corners with 6 Bi and 3 Mg.", "The formation energy is relative to rhombohedral Bi, hcp Mg, hcp Hf and O₂ molecules.", "The magnetic order is undecided, since the lowest states are too close to rank with confidence.", "The gap depends on the order: in r²SCAN and on the same k-points, another state, with opposed spins and no net moment, has a gap that is 0.28 eV wider.", "The band gap runs from the top of the valence bands at a point near k = (0.13, 0.07, 1.47) in the majority spin to the bottom of the conduction bands at Γ in the other. The least direct gap within one spin lies at Γ. Here k is in the reciprocal axes of the conventional cell.", "In r²SCAN, a gap as narrow as this crystal's is often half the real one, or less.", "By the formula's charges, its Bi has a partly filled s shell, so in the real crystal those ions may split into two valences, and have no moments. In our tests the lowest forms of BaBiO₃, SrBiO₃ and BiO₂ had two Bi sites and no moments."]}, "run_times": {"relaxation_and_ground_state": ["The learned potential PET-MAD, first guess at the structure, which DFT may not use (10 atoms): 11 s on 4 vCPUs (AMD EPYC).", "r²SCAN single point, 7 runs: from 8 s (10 atoms, 100 k-points, light settings) to 28 s (10 atoms, 7×7×7 k-mesh, spin-polarised) on 4 vCPUs (AMD EPYC), summing to 1.7 min.", "r²SCAN single point, 9 runs (spin-polarised): from 10 s (20 atoms, 64 k-points, light settings) to 19 s (20 atoms, 196 k-points) on 16 vCPUs, summing to 2.1 min.", "r²SCAN relaxation (10 atoms, 196 k-points, spin-polarised, 5 steps): 11 s on 16 vCPUs (AMD EPYC).", "r²SCAN single point with band energies, 2 runs (10 atoms, 392 k-points, spin-polarised): 14 s (bands at 33 k-points) and 17 s (bands at 174 k-points) on 16 vCPUs.", "r²SCAN single point with band energies (10 atoms, 100 k-points, bands at 16 k-points, spin-polarised): 15 s on 4 vCPUs (AMD EPYC).", "r²SCAN+SOC single point with band energies (10 atoms, 100 k-points, bands at 16 k-points): 11 s on 16 vCPUs (AMD EPYC).", "Together these used 57 vCPU-minutes."]}}